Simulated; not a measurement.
{"material": "amorphous SiO₂/largely crystalline HfO₂ with an oxide layer of 75% Ta and 25% B", "family": "dipole layers between amorphous silica and largely crystalline hafnia", "design": {"dopant": "Ta", "codopant": "B", "share": 25}, "added_cations_1e14_per_cm2": {"B": 1.81, "Ta": 5.44}, "method": "Learned potentials made this structure. NEP89 quenched the two films, and PET-MAD relaxed them, and then, with every mass set to 25 u, melted the middle of the stack at 5000 K, held it at 3200 K for 4.5 ps, cooled it to 1400 K in 9 ps and then to 100 K, and relaxed it. r²SCAN at 500 eV (PAW, Γ point, dipole correction) then relaxed it for up to 12 steps, towards 0.12 eV/Å. Atoms tagged 0 stayed where the potentials put them, and those tagged 2 moved as one body. The undoped stacks' and crystalline oxides' values were calculated beforehand in the DFT code, with the same PAW files. A threshold shift is the vacuum step of a blank, which is the same stack with a layer of HfO₂, less this stack's.", "check_against_measurements": "This method missed its check: for six elements, differences between mean shifts were 0.32 V off, where 0.25 was allowed and predicting no change gives 0.44. That supports a large change's direction, and not its size. The other quantities are unchecked.", "limits": "There is no silicon channel, gate metal or fixed charge, and the layer was put at the interface by hand. The potentials have no explicit long-range electrostatics. PET-MAD's energies favour large dipoles more than r²SCAN's do, so it probably exaggerates differences between layers. The slab's free faces can set its gap. The melt's height is fixed by an assumed volume for each oxide, which the added thickness mostly repeats.", "note": "This is one small glass. Its step scatters from glass to glass by 0.6 to 1.2 V, depending on the layer, so only the mean of many is a prediction. A state's shares are as the DFT code divides it among the atoms, and another division would give other shares.", "zero_of_the_shifts": "The blank only adds HfO₂ to HfO₂, which should shift nothing, yet its vacuum step lies 0.26 ± 0.05 V from that of the stack with no layer, for an unknown cause. So the zero of these shifts is unsure by about that much, and those from the blank were mostly more negative than the measured ones. This layer's mean shift is negative from the blank and positive from the stack with no layer, so the calculation doesn't show which way it moves a threshold.", "threshold_shift_of_all_cells_V": {"mean": -0.189, "standard_error": 0.071, "cells": 127, "mean_from_the_stack_with_no_layer": 0.075}, "r2SCAN": {"vacuum_step_hafnia_less_silica_eV": -0.222, "slab_gap_eV": 3.963, "highest_filled_state_shares": {"O": 0.95, "Si": 0.0, "Hf": 0.04, "Ta": 0.01, "B": 0.0}, "lowest_empty_state_shares": {"O": 0.34, "Si": 0.01, "Hf": 0.04, "Ta": 0.58, "B": 0.02}, "threshold_shift_V": -0.325, "largest_force_left_eV_per_angstrom": 0.059, "dopants": {"B": {"effective_coordination_number": 2.99, "oxygen_bond_angstrom": 1.369, "share_of_its_oxygens_on_Si": 0.0, "share_of_its_oxygens_on_Hf": 0.5}, "Ta": {"effective_coordination_number": 4.39, "oxygen_bond_angstrom": 1.893, "share_of_its_oxygens_on_Si": 0.25, "share_of_its_oxygens_on_Hf": 0.46}}, "Si_O_Si_bridges": 45, "oxygens_on_one_Si": 6, "O_O_bonds": 0}, "structure_from_the_learned_potentials": {"cell_angstrom": [10.5, 10.5, 30.0], "elements": "O O Si Si O O O O O Si O O O Si Si Si O O Si O Si O O Si O Si O Si O O O O O O O Si Si O Si O Si Si Si O O O Si Si O Si O O O O Si O O Si O O O O O O Si O O O O O Si O Hf O O O O Hf Hf Hf O O O O O Hf O Hf O Hf O O O O Hf Hf O O Hf O O O Hf Hf Hf O O O O Hf O O Hf O O Hf Hf O O O O O O O O Hf O Hf O O O O Hf O O O Hf Hf O Hf O O Hf O O Ta Ta O O O O O Ta O O O Ta O O O B B O O O O Ta O Ta O", "tags": "01011100010100111110101100111011011000000010000101000001101110110101001122121222111121212111222212121112122211222112112212211112111212212221121211111111111111111111111111", "positions_angstrom": [[4.548, 9.423, 6.453], [9.786, 3.454, 9.558], [1.286, 8.733, 9.062], [0.619, 2.581, 9.881], [2.094, 6.476, 15.549], [3.668, 2.058, 11.061], [8.358, 1.677, 8.623], [8.595, 7.397, 7.916], [8.01, 4.345, 7.728], [4.474, 5.665, 10.273], [7.079, 8.586, 5.963], [0.666, 1.635, 11.181], [4.397, 6.359, 8.84], [4.321, 5.8, 7.343], [5.931, 9.695, 12.963], [3.17, 0.003, 13.364], [8.824, 8.722, 10.047], [8.831, 5.283, 13.068], [9.536, 6.151, 11.95], [0.946, 1.65, 8.605], [9.354, 7.352, 9.341], [2.76, 8.645, 8.374], [5.948, 1.544, 9.86], [3.677, 2.662, 12.545], [8.089, 6.135, 5.737], [7.242, 4.876, 6.383], [6.239, 5.741, 13.675], [4.602, 2.48, 9.801], [6.387, 0.38, 14.024], [6.336, 0.711, 5.481], [5.397, 6.46, 11.327], [2.95, 5.893, 10.775], [6.229, 2.314, 7.52], [5.586, 8.204, 13.461], [2.632, 3.987, 12.547], [0.662, 1.818, 6.994], [0.393, 9.435, 6.387], [3.767, 2.085, 8.455], [6.037, 2.273, 5.923], [2.039, 2.406, 6.418], [8.977, 3.139, 8.192], [6.831, 1.205, 8.521], [0.703, 0.056, 11.559], [0.237, 0.528, 6.088], [6.647, 10.227, 7.9], [4.456, 2.57, 5.782], [3.451, 2.866, 7.037], [8.702, 9.027, 11.631], [1.895, 8.942, 5.945], [1.868, 4.868, 11.291], [9.952, 2.892, 6.909], [6.951, 3.549, 5.411], [3.434, 4.455, 7.319], [9.718, 8.455, 5.794], [8.378, 7.651, 6.329], [4.873, 4.082, 10.044], [1.666, 3.786, 10.135], [3.227, 8.516, 6.8], [7.181, 9.503, 11.937], [0.627, 5.622, 11.973], [1.717, 10.215, 12.748], [3.613, 6.975, 6.473], [9.328, 7.722, 12.385], [5.176, 3.035, 13.025], [6.135, 9.835, 6.402], [9.028, 6.125, 10.38], [0.512, 7.299, 9.238], [9.685, 10.25, 12.002], [0.296, 9.447, 8.0], [5.799, 5.492, 6.777], [5.207, 6.706, 12.953], [1.279, 9.615, 10.383], [1.486, 0.138, 23.059], [5.32, 8.892, 22.58], [9.208, 3.73, 20.685], [0.117, 0.141, 24.532], [1.278, 7.061, 20.939], [9.322, 1.887, 24.16], [1.485, 7.138, 23.058], [9.322, 8.886, 24.162], [4.221, 7.586, 19.902], [8.893, 1.542, 19.078], [1.494, 8.94, 19.219], [6.727, 8.794, 18.809], [5.366, 7.141, 24.538], [7.768, 6.973, 19.046], [8.177, 0.137, 24.588], [2.482, 7.028, 19.25], [2.597, 1.888, 22.776], [5.347, 5.317, 20.382], [1.244, 5.369, 18.861], [3.344, 2.083, 20.234], [0.118, 7.14, 24.533], [8.177, 3.638, 24.586], [4.07, 8.886, 24.163], [6.734, 7.138, 23.064], [2.553, 7.98, 17.248], [0.07, 5.393, 22.575], [2.437, 0.362, 19.443], [7.845, 1.888, 22.776], [8.004, 7.466, 14.995], [6.628, 5.098, 16.176], [5.04, 4.419, 17.104], [1.485, 3.638, 23.059], [5.532, 8.925, 20.454], [8.177, 7.137, 24.589], [5.366, 0.14, 24.537], [7.846, 5.389, 22.775], [1.148, 2.061, 18.817], [5.355, 1.864, 20.325], [7.848, 8.887, 22.776], [5.366, 3.64, 24.538], [4.069, 5.387, 24.164], [9.074, 7.788, 17.674], [3.378, 5.313, 20.254], [4.07, 1.886, 24.165], [2.615, 3.708, 19.3], [6.648, 0.221, 20.906], [0.071, 8.892, 22.576], [5.319, 5.392, 22.581], [3.637, 5.975, 17.395], [0.117, 3.639, 24.531], [2.925, 3.638, 24.586], [0.157, 8.962, 15.618], [3.262, 9.726, 14.751], [10.27, 2.123, 20.425], [4.161, 10.329, 20.263], [6.735, 0.137, 23.065], [8.934, 9.636, 19.815], [4.784, 3.651, 18.961], [1.239, 3.651, 20.912], [2.925, 0.137, 24.587], [1.974, 9.748, 16.219], [0.07, 1.892, 22.574], [2.599, 8.888, 22.772], [0.927, 0.241, 20.925], [9.322, 5.388, 24.161], [6.734, 3.638, 23.064], [5.319, 1.893, 22.58], [10.34, 5.298, 20.371], [0.964, 1.043, 15.977], [2.924, 7.137, 24.586], [10.485, 8.776, 20.527], [2.597, 5.388, 22.774], [5.521, 2.572, 16.083], [6.228, 2.28, 14.45], [8.925, 8.66, 16.116], [4.472, 10.217, 12.409], [4.052, 4.488, 15.212], [3.654, 6.379, 13.313], [6.164, 1.21, 18.604], [1.33, 3.794, 15.014], [7.716, 0.172, 18.684], [6.28, 3.601, 20.981], [6.598, 7.043, 20.898], [9.257, 5.356, 16.06], [7.813, 5.464, 14.768], [2.928, 0.228, 17.578], [10.045, 3.536, 17.258], [6.225, 5.745, 18.623], [9.423, 4.777, 17.287], [2.819, 6.788, 16.666], [7.703, 3.318, 14.455], [3.145, 1.623, 13.638], [8.13, 10.254, 16.816], [9.266, 7.037, 20.427], [1.128, 2.758, 16.611], [2.793, 3.363, 17.271], [2.64, 5.105, 14.395], [9.032, 5.322, 18.476]]}, "structure_after_r2SCAN": {"cell_angstrom": [10.5, 10.5, 30.0], "elements": "O O Si Si O O O O O Si O O O Si Si Si O O Si O Si O O Si O Si O Si O O O O O O O Si Si O Si O Si Si Si O O O Si Si O Si O O O O Si O O Si O O O O O O Si O O O O O Si O Hf O O O O Hf Hf Hf O O O O O Hf O Hf O Hf O O O O Hf Hf O O Hf O O O Hf Hf Hf O O O O Hf O O Hf O O Hf Hf O O O O O O O O Hf O Hf O O O O Hf O O O Hf Hf O Hf O O Hf O O Ta Ta O O O O O Ta O O O Ta O O O B B O O O O Ta O Ta O", "tags": "01011100010100111110101100111011011000000010000101000001101110110101001122121222111121212111222212121112122211222112112212211112111212212221121211111111111111111111111111", "positions_angstrom": [[4.548, 9.423, 6.453], [9.799, 3.434, 9.557], [1.286, 8.733, 9.062], [0.61, 2.534, 9.911], [2.197, 6.253, 15.723], [3.719, 1.99, 11.104], [8.358, 1.677, 8.623], [8.595, 7.397, 7.916], [8.01, 4.345, 7.728], [4.478, 5.63, 10.28], [7.079, 8.586, 5.963], [0.632, 1.559, 11.191], [4.397, 6.359, 8.84], [4.321, 5.8, 7.343], [5.937, 9.54, 13.091], [3.159, -0.144, 13.45], [8.798, 8.654, 10.103], [8.871, 5.189, 13.137], [9.554, 6.051, 11.997], [0.946, 1.65, 8.605], [9.35, 7.31, 9.366], [2.76, 8.645, 8.374], [5.95, 1.526, 9.853], [3.704, 2.53, 12.615], [8.089, 6.135, 5.737], [7.242, 4.876, 6.383], [6.295, 5.57, 13.727], [4.598, 2.45, 9.818], [6.39, 0.214, 14.161], [6.336, 0.711, 5.481], [5.394, 6.369, 11.385], [2.962, 5.793, 10.818], [6.229, 2.314, 7.52], [5.594, 8.036, 13.555], [2.648, 3.849, 12.626], [0.662, 1.818, 6.994], [0.393, 9.435, 6.387], [3.767, 2.085, 8.455], [6.037, 2.273, 5.923], [2.039, 2.406, 6.418], [8.977, 3.139, 8.192], [6.831, 1.205, 8.521], [0.702, -0.013, 11.6], [0.237, 0.528, 6.088], [6.647, 10.227, 7.9], [4.456, 2.57, 5.782], [3.451, 2.866, 7.037], [8.708, 8.93, 11.7], [1.895, 8.942, 5.945], [1.902, 4.761, 11.379], [9.952, 2.892, 6.909], [6.951, 3.549, 5.411], [3.434, 4.455, 7.319], [9.718, 8.455, 5.794], [8.378, 7.651, 6.329], [4.881, 4.051, 10.022], [1.688, 3.693, 10.21], [3.227, 8.516, 6.8], [7.194, 9.371, 12.065], [0.644, 5.526, 12.004], [1.724, 10.111, 12.772], [3.613, 6.975, 6.473], [9.362, 7.627, 12.422], [5.179, 2.897, 13.159], [6.135, 9.835, 6.402], [9.059, 6.069, 10.406], [0.512, 7.299, 9.238], [9.695, 10.156, 12.054], [0.296, 9.447, 8.0], [5.799, 5.492, 6.777], [5.239, 6.533, 13.036], [1.285, 9.593, 10.392], [1.483, -0.192, 23.311], [5.318, 8.562, 22.832], [9.249, 3.41, 20.878], [0.114, -0.188, 24.784], [1.303, 6.734, 21.178], [9.32, 1.558, 24.411], [1.482, 6.808, 23.31], [9.32, 8.556, 24.414], [4.254, 7.246, 20.146], [8.942, 1.179, 19.339], [1.533, 8.618, 19.479], [6.715, 8.49, 19.051], [5.363, 6.811, 24.79], [7.805, 6.689, 19.28], [8.174, -0.192, 24.839], [2.513, 6.721, 19.475], [2.595, 1.558, 23.027], [5.367, 5.011, 20.619], [1.284, 5.055, 19.09], [3.374, 1.765, 20.457], [0.115, 6.811, 24.784], [8.174, 3.309, 24.838], [4.067, 8.557, 24.415], [6.731, 6.808, 23.316], [2.576, 7.727, 17.46], [0.067, 5.064, 22.827], [2.459, 0.043, 19.67], [7.843, 1.558, 23.028], [8.051, 7.263, 15.109], [6.615, 4.957, 16.272], [5.109, 4.198, 17.328], [1.482, 3.308, 23.31], [5.545, 8.601, 20.712], [8.174, 6.807, 24.841], [5.363, -0.19, 24.788], [7.843, 5.059, 23.027], [1.182, 1.768, 19.02], [5.374, 1.549, 20.577], [7.845, 8.558, 23.028], [5.363, 3.31, 24.79], [4.067, 5.058, 24.416], [9.027, 7.48, 17.835], [3.402, 4.996, 20.494], [4.068, 1.557, 24.417], [2.656, 3.395, 19.522], [6.669, -0.108, 21.144], [0.068, 8.563, 22.827], [5.317, 5.063, 22.833], [3.67, 5.72, 17.62], [0.114, 3.31, 24.782], [2.922, 3.309, 24.838], [0.197, 8.714, 15.9], [3.221, 9.57, 14.836], [10.319, 1.805, 20.665], [4.178, 10.005, 20.484], [6.732, -0.193, 23.316], [8.958, 9.242, 20.006], [4.807, 3.377, 19.17], [1.274, 3.331, 21.149], [2.922, -0.192, 24.839], [2.027, 9.508, 16.39], [0.067, 1.563, 22.825], [2.596, 8.559, 23.024], [0.943, -0.078, 21.157], [9.319, 5.058, 24.412], [6.731, 3.309, 23.316], [5.316, 1.564, 22.832], [10.38, 4.978, 20.61], [1.056, 0.806, 16.128], [2.922, 6.808, 24.837], [10.514, 8.45, 20.778], [2.595, 5.059, 23.026], [5.589, 2.39, 16.24], [6.237, 2.118, 14.58], [8.941, 8.407, 16.312], [4.481, 10.061, 12.522], [4.11, 4.298, 15.418], [3.709, 6.147, 13.428], [6.203, 0.928, 18.855], [1.437, 3.552, 15.189], [7.728, -0.153, 18.926], [6.284, 3.285, 21.222], [6.626, 6.722, 21.137], [9.242, 5.1, 16.217], [7.837, 5.278, 14.882], [2.958, -0.081, 17.802], [10.108, 3.307, 17.398], [6.269, 5.44, 18.835], [9.45, 4.533, 17.451], [2.867, 6.544, 16.882], [7.711, 3.156, 14.543], [3.146, 1.479, 13.687], [8.126, 9.968, 17.047], [9.3, 6.704, 20.66], [1.194, 2.517, 16.792], [2.844, 3.099, 17.475], [2.711, 4.89, 14.562], [9.066, 5.046, 18.654]]}, "run_times": ["melt and quench of 2 cells with the learned potential PET-MAD, 64 runs (170 atoms): 2,229 to 7,857 s each on 4 vCPUs (AMD EPYC, Intel Xeon).", "r²SCAN relaxation, 128 runs (170 atoms): 117 to 1,176 s each on 16 vCPUs (AMD EPYC, Intel Xeon).", "HSE06 single point, 4 runs (170 atoms): 427 to 1,407 s each on 16 vCPUs (AMD EPYC, Intel Xeon)."]}